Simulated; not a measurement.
{"formula": "YAsTe", "space_group": "Pnma", "property": "relaxed structure and formation energy", "method": {"name": "r²SCAN+rVV10", "program": "our DFT code", "known_error": "On compounds with a large volume per atom in our tests, it missed measured formation enthalpies by 0.06 eV per atom and volumes by 1.7% on average. Its competing phases and elements may have used one too. Put on one zero, their energies agreed within 0.13 meV per atom in nine of ten, but about one magnetic run in fifty ended in another state."}, "notes": ["A learned potential took the relaxation's first steps, and DFT finished it. No distortion of lower symmetry was looked for, except any that an order of spins or orbitals brings, so the crystal may be unstable against one.", "The values with spin–orbit coupling rest on a further run, with no atom moved. All the others leave it out.", "The hull is built from a list of measured and predicted phases of these elements, in the same method. Most of those were relaxed by a learned potential and then loosely by DFT, which in a few left the potential's cell as it was.", "In our tests the cohesive energies of 22 transition metals missed by 0.4 eV per atom on average, and a compound carries its elements' errors in proportion.", "Our list of phases has no other structure of this formula, so none was compared."], "caution": "Some of these results are doubtful; see the notes after them.", "structure": {"cell": {"a": 7.527, "b": 4.043, "c": 9.901}, "sites": [["Y", "4c", 0.2308, 0.25, 0.1587], ["As", "4c", 0.096, 0.25, 0.4607], ["Te", "4c", 0.085, 0.25, 0.8516]], "relaxed_in": "r²SCAN+rVV10", "before_relaxation": {"source": "a calculated one, made by putting other elements into a structure from the Materials Project or the Crystallography Open Database and relaxing it with the learned potential PET-OMat", "space_group": "Pnma", "cell": {"a": 7.578, "b": 4.068, "c": 9.985}, "sites": [["Y", "4c", 0.2323, 0.25, 0.1602], ["As", "4c", 0.0959, 0.25, 0.461], ["Te", "4c", 0.0848, 0.25, 0.8525]]}}, "values": {"formation_energy_eV_per_atom": -1.39, "energy_above_hull_meV_per_atom": 0, "cohesive_energy_eV_per_atom": 4.69, "band_gap_eV": 0.36, "gap_is_direct": false, "least_direct_gap_eV": 0.38, "density_g_per_cm3": 6.42, "volume_Å3_per_atom": 25.11, "magnetic_order": "none", "formation_energy_with_spin_orbit_eV_per_atom": -1.386, "band_gap_with_spin_orbit_eV": 0.32, "least_direct_gap_with_spin_orbit_eV": 0.34, "dimensions_of_bonding": 3, "is_polar": false, "nearest_neighbours_Å": {"As–As": 2.6, "Y–As": 2.99, "Y–Te": 3.11}, "neighbours": {"Y": "4 As (1 at 2.99, 2 at 3.10 and 1 at 3.16 Å) and 5 Te (2 at 3.11, 2 at 3.12 and 1 at 3.23 Å)", "As": "2 As at 2.60 Å (102° apart), 4 Y (1 at 2.99, 2 at 3.10 and 1 at 3.16 Å) and 2 Te at 3.32 Å", "Te": "5 Y (2 at 3.11, 2 at 3.12 and 1 at 3.23 Å) and 2 As at 3.32 Å"}, "lowest_mixture_of_other_formulas": [{"formula": "Y2Te3", "space_group": "Fddd", "share_of_atoms": 0.556, "formation_energy_eV_per_atom": -1.685, "structure_is_from": "the Materials Project"}, {"formula": "YAs", "space_group": "Fm-3m", "share_of_atoms": 0.222, "formation_energy_eV_per_atom": -1.831, "structure_is_from": "the Materials Project"}, {"formula": "As", "share_of_atoms": 0.222}], "energy_above_that_mixture_meV_per_atom": -47}, "repeats": [{"of": "relaxation and ground state", "report": ["VASP relaxed YAsTe again in r²SCAN+rVV10, from our DFT code's structure but with its own starting spins, with VASP's own PAW files and energies of the elements. Our DFT code's values are in brackets.", "It has space group Pnma, with a = 7.527 Å (7.527 Å), b = 4.048 Å (4.043 Å), c = 9.910 Å (9.901 Å), and no atom shifted by more than 0.004 Å within the cell.", "Formation energy: −1.387 eV per atom (−1.390).", "Volume: 25.16 Å³ per atom (25.11).", "Gap: 0.35 eV (0.36)."], "run_times": {"this_calculation": ["The learned potential PET-OMat, finite-difference Hessian to precondition DFT's relaxation (12 atoms): 9 s on 4 vCPUs (AMD EPYC)."]}}], "notes_on_the_results": {"notes": ["With a gap as narrow as this crystal's, r²SCAN+rVV10 can put the wrong valley lowest, as it does in Ge.", "The formation energy is relative to hcp Y (ferromagnetic in r²SCAN+rVV10, unlike the real metal; the moments lower it by about 40 meV per atom), grey As and trigonal Te.", "The relaxed crystal is itself among the listed phases, one built by analogy with a form of DyAsTe.", "No moments survive from a start with parallel spins.", "The band gap is indirect, from a point near k = (0.3, 0, 0.05) to the zone-boundary point k = (0.5, 0, 0.5). The least direct gap lies at the zone-boundary point k = (0.5, 0, 0.5). Here k is in the reciprocal axes of the conventional cell.", "Spin–orbit coupling changes the gap little, and narrows the direct gaps little on average, so the bands are taken not to be inverted by it.", "In r²SCAN+rVV10, a gap as narrow as this crystal's is often half the real one, or less."]}, "run_times": {"relaxation_and_ground_state": ["The learned potential PET-MAD, first guess at the structure, which DFT may not use (12 atoms): 11 s on 4 vCPUs (Intel Xeon).", "Our DFT code, r²SCAN+rVV10 single point, 4 runs (12 atoms): from 11 s (40 k-points) to 19 s (128 k-points) on 4 vCPUs (AMD EPYC), summing to 66 s.", "Our DFT code, r²SCAN+rVV10 relaxation (12 atoms, 60 k-points, 6 steps): 14 s on 16 vCPUs (AMD EPYC).", "Our DFT code, r²SCAN+rVV10 single point with band energies, 2 runs (12 atoms, 72 k-points): 7 s (bands at 27 k-points) and 14 s (bands at 103 k-points) on 16 vCPUs (AMD EPYC).", "Our DFT code, r²SCAN+rVV10 single point with band energies, 2 runs (12 atoms, 72 k-points): 13 s (bands at 10 k-points) and 15 s (bands at 14 k-points) on 4 vCPUs (AMD EPYC).", "Our DFT code, r²SCAN+rVV10+SOC single point with band energies, 2 runs (12 atoms, 40 k-points): 15 s (bands at 12 k-points) and 19 s (with a search for the band edges over many further k-points) on 16 vCPUs (AMD EPYC).", "Together these used 25 vCPU-minutes."]}}